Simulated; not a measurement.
{"title": "Infrared bands before and after a step. First ligand exchange, on α-cristobalite SiO₂(101) with 4.9 single silanols per nm²: InMe₃ binds at O–H and loses Me as CH₄", "sort": "first ligand exchange", "process": "Steps of this sort occur in a precursor's half-cycle of atomic layer deposition. These molecules and this surface are one of many combinations that were calculated for comparison, and need not be a working process.", "equation": "O–H* + InMe₃ → O–InMe₂* + CH₄", "notation": "A star marks what is bound to the surface. Me is methyl.", "surface": "α-cristobalite SiO₂(101) with 4.9 single silanols per nm²", "molecules": ["InMe₃, trimethylindium (TMIn)", "CH₄, methane"], "series": [{"series": "on several surfaces: InMe₃ binds at X–H and loses Me as CH₄", "what_changes": "the surface", "here": "α-cristobalite SiO₂(101) with 4.9 single silanols per nm²"}, {"series": "on α-cristobalite SiO₂(101) with 4.9 single silanols per nm²: MMe₃ binds at O–H and loses Me as CH₄", "what_changes": "the central atom M", "here": "In"}, {"series": "on α-cristobalite SiO₂(101) with 4.9 single silanols per nm²: InL₃ binds at O–H and loses L as HL", "what_changes": "the ligand L", "here": "Me"}, {"series": "on α-cristobalite SiO₂(101) with 4.9 single silanols per nm²: a precursor of In binds at O–H and loses Me as CH₄", "what_changes": "the rest of the precursor", "here": "InMe₃"}, {"series": "on α-cristobalite SiO₂(101) with 4.9 single silanols per nm²: InMe₃ loses one Me after another, the first as it arrives from the gas", "what_changes": "the number of ligands already lost", "here": 0}], "method": {"structures": "The slab was cut from the bulk crystal, with two sheets of tetrahedra. Its lowest layers are held at the bulk's places, and their cut bonds are capped with H. Its top was annealed with the learned potential PET-MAD-S 1.6, and r²SCAN+rVV10 then chose among several forms. The cell has r²SCAN+rVV10's own lattice constants. A learned potential (or in a few steps a rule) proposed the step's product, and r²SCAN+rVV10 in our DFT code relaxed it and the surface before the step. Lower forms may exist. The periodic cell is 12.86 by 12.86 Å at 99°, with about 10 Å of vacuum along z. For this record each method relaxed all but the 40 held atoms again, in that same cell, by our quasi-Newton optimiser on VASP's forces, to 0.015 eV/Å unless a doubt says otherwise.", "dft": "Plane-wave PAW DFT in VASP 6.6.1, with a cutoff of 520 eV, the Γ point alone, Gaussian smearing of 0.01 eV, a dipole correction, and no spin unless a note says so. A value is r²SCAN+rVV10's unless it names another method.", "vibrations": "Each method's force constants are from central differences of its forces, at ±0.03 Å, or ±0.015 Å for an H on C, N, O, F or another H. Only the atoms whose positions are listed move: the added and the reacting groups, some other groups whose bond to H the step stretches, shortens or turns, and some of the atoms that hold them. The others are held in place, and atoms that a translation of the slab relates share their constants.", "bands": "A band gathers nearby modes with one assignment, and gives their summed intensity and their mean wavenumber, weighted by the intensities of r²SCAN+rVV10's modes. Another method's modes, and those with every moving H replaced by D, are matched by overlap, and left out where that is poor. Modes under 300 cm⁻¹ aren't given, nor the slab's own, nor most that are dark because like groups move out of phase. A band's coupling is the kinetic energy that the held neighbours would have as free masses, as a share of its own. It's stated from 4%, where the band is less sure, and the band is left out from 8%, or from 30% for a ligand's own motion. Some that are given still lie among the slab's own phonons, and would mix with them.", "assignments": "Our code makes the assignments, by each bond's share of the potential energy and the bends' kinetic energies. Shares are rough for bends, and for bonds in a ring or a bridge, so a name with a share under half is unsure too. “On” lists a group's bonded neighbours, and a dash says nothing of a bond's order. Symmetric and antisymmetric compare a bridge's bonds to like atoms, and otherwise the like bonds of the atom that is named first. A group is called hydrogen-bonded if its H points towards a C, N, O or F within 2.2 Å, and weakly so within 2.6 Å. Those limits are 2.3 and 2.9 Å for a heavier chalcogen or halogen, and 1.8 and 2.05 Å for a hydride. A force constant is the Cartesian one between the bond's two atoms, along the bond, and not a valence one.", "intensities": "An intensity is the usual double-harmonic one, per mole of cells, for only the named directions of the field. The normal one is from the slope of the whole cell's dipole, so it includes the slab's screening, and is that for a field in the vacuum. That slope is found from the forces in fields of ±0.1 V/Å in PBEsol, and otherwise from the displacements. The in-plane one sums both directions, from PBEsol's Born charges by perturbation theory, with no dipole correction. These are rough on so few k-points, and what their sum misses zero by is taken off the slab's own heavy atoms. ", "anharmonicity": "“With anharmonicity” is an estimate for stretches of H, which takes each bond as a Morse oscillator whose exponent is from DFT's forces at ±0.06 Å, with one exponent for all of a carbon's H. It's rough for hydrogen-bonded groups."}, "known_errors": ["Against 27 measured bands of groups on oxides and nitrides, mostly as powders or films, r²SCAN+rVV10's wavenumbers (with anharmonicity for stretches of H, and otherwise harmonic) are a median 1.5% off, or 27 cm⁻¹, with 11 too high. 25 are within 6%, and the worst is 9% off. Of 24 differences of 20 cm⁻¹ or more between like bands, 19 have the right sign, and their median error is 60%. 2 more measured bands couldn't be matched with a calculated one. 1 hadn't finished, and couldn't turn the verdict. That missed our marks, which were a median of 2.5%, nine in ten within 6%, four signs in five, and differences to 50%.", "Intensities weren't checked on surfaces. In 21 measured bands of 8 small gases, r²SCAN+rVV10's are a median 18% off, and lie between 0.7 and 1.6 times the measured ones, which are themselves unsure by 10 to 20%.", "On 10 structures, letting one more shell of atoms move moved the bands above 1200 cm⁻¹ by a median of under 0.1% (at most 0.9%), and moved or split the lower ones by a median 0.7% (at most 7.4%). The former's intensities of over 10 km/mol changed by a median of under 1% (at most 87%).", "On 10 structures, a cutoff of 800 eV with finer grids (or on a metal a finer k-mesh and semicore shells) moved the bands above 1200 cm⁻¹ by a median 0.4% (at most 0.9%), and moved or split the lower ones by a median 0.2% (at most 2.1%). The former's intensities of over 10 km/mol changed by a median 3% (at most 25%).", "Wavenumbers are unscaled, and are for this one structure at rest, with its periodic images moving in phase. Overtones, Fermi resonances, line widths, temperature, other conformers and sites, and coupling to groups that are held are all left out."], "before_the_step": {"moving_atoms": "Si₃H₃O₃", "modes_given": "9 of 27", "bands": [{"assignment": "O–H stretch of weakly hydrogen-bonded OH on Si", "at": "O105 O106", "modes": 2, "harmonic_per_cm": {"r²SCAN+rVV10": 3773, "rev-vdW-DF2": 3622, "PBEsol": 3588}, "with_anharmonicity_per_cm": 3582, "harmonic_with_D_per_cm": 2747, "normal_intensity_km_per_mol": {"r²SCAN+rVV10": 8.9, "rev-vdW-DF2": 6.0, "PBEsol": 3.4}, "bond_Å": {"r²SCAN+rVV10": 0.964, "rev-vdW-DF2": 0.976, "PBEsol": 0.979}, "force_constant_eV_per_Å2": 48.9, "hydrogen_bond": "2.55 Å from H to O"}, {"assignment": "O–H stretch of weakly hydrogen-bonded OH on Si", "at": "O98", "modes": 1, "harmonic_per_cm": {"r²SCAN+rVV10": 3697, "rev-vdW-DF2": 3540, "PBEsol": 3493}, "with_anharmonicity_per_cm": 3500, "harmonic_with_D_per_cm": 2693, "bond_Å": {"r²SCAN+rVV10": 0.968, "rev-vdW-DF2": 0.981, "PBEsol": 0.984}, "force_constant_eV_per_Å2": 47.1, "hydrogen_bond": "2.30 Å from H to O"}, {"assignment": "bend of OH on Si", "at": "O98", "share_percent": 61, "mixed_with": "Si–O stretch of OH on Si (21%); motion of the slab's own bonds (17%)", "modes": 1, "harmonic_per_cm": {"r²SCAN+rVV10": 983, "rev-vdW-DF2": 976, "PBEsol": 991}}, {"assignment": "Si–O stretch of OH on Si", "at": "O98 O105 O106", "share_percent": 51, "mixed_with": "bend of OH on Si (29%); motion of the slab's own bonds (20%)", "modes": 5, "harmonic_per_cm": {"r²SCAN+rVV10": 915, "rev-vdW-DF2": 894, "PBEsol": 905}, "range_per_cm": [891, 957], "harmonic_with_D_per_cm": 873, "bond_Å": {"r²SCAN+rVV10": 1.63, "rev-vdW-DF2": 1.644, "PBEsol": 1.641}, "force_constant_eV_per_Å2": 26.4}], "strongest_left_out_for_their_coupling": ["torsion of OH on Si"], "agreement": "rev-vdW-DF2's wavenumbers lie a mean 2.8% below r²SCAN+rVV10's, and it agrees on the order of 2 of 2 pairs of bands 20 to 200 cm⁻¹ apart. PBEsol's wavenumbers lie a mean 2.7% below r²SCAN+rVV10's, and it agrees on the order of 2 of 2 pairs of bands 20 to 200 cm⁻¹ apart."}, "after_the_step": {"moving_atoms": "InSi₃C₂H₈O₃", "modes_given": "25 of 51", "bands": [{"assignment": "O–H stretch of hydrogen-bonded OH on In and Si", "at": "O105", "modes": 1, "harmonic_per_cm": {"r²SCAN+rVV10": 3585, "rev-vdW-DF2": 3425, "PBEsol": 3361}, "with_anharmonicity_per_cm": 3375, "harmonic_with_D_per_cm": 2611, "normal_intensity_km_per_mol": {"r²SCAN+rVV10": 0.9, "rev-vdW-DF2": 1.6, "PBEsol": 2.9}, "bond_Å": {"r²SCAN+rVV10": 0.975, "rev-vdW-DF2": 0.987, "PBEsol": 0.992}, "force_constant_eV_per_Å2": 44.4, "hydrogen_bond": "2.19 Å from H to O"}, {"assignment": "O–H stretch of hydrogen-bonded OH on Si", "at": "O106", "modes": 1, "harmonic_per_cm": {"r²SCAN+rVV10": 3516, "rev-vdW-DF2": 3305, "PBEsol": 3193}, "with_anharmonicity_per_cm": 3290, "harmonic_with_D_per_cm": 2564, "bond_Å": {"r²SCAN+rVV10": 0.977, "rev-vdW-DF2": 0.993, "PBEsol": 1.0}, "force_constant_eV_per_Å2": 43.2, "hydrogen_bond": "2.06 Å from H to O"}, {"assignment": "antisymmetric C–H stretch of CH₃ on In", "at": "C118 C122", "modes": 4, "harmonic_per_cm": {"r²SCAN+rVV10": 3130, "rev-vdW-DF2": 3056, "PBEsol": 3074}, "range_per_cm": [3124, 3143], "with_anharmonicity_per_cm": 3003, "harmonic_with_D_per_cm": 2317, "normal_intensity_km_per_mol": {"r²SCAN+rVV10": 11, "rev-vdW-DF2": 7.1, "PBEsol": 3.6}, "in_plane_intensity_km_per_mol": {"PBEsol": 7.1}, "bond_Å": {"r²SCAN+rVV10": 1.091, "rev-vdW-DF2": 1.098, "PBEsol": 1.1}, "force_constant_eV_per_Å2": 30.9}, {"assignment": "symmetric C–H stretch of CH₃ on In", "at": "C118 C122", "modes": 2, "harmonic_per_cm": {"r²SCAN+rVV10": 3031, "rev-vdW-DF2": 2962, "PBEsol": 2973}, "with_anharmonicity_per_cm": 2904, "harmonic_with_D_per_cm": 2172, "normal_intensity_km_per_mol": {"r²SCAN+rVV10": 3.0, "rev-vdW-DF2": 2.7, "PBEsol": 1.9}, "in_plane_intensity_km_per_mol": {"PBEsol": 7.9}, "bond_Å": {"r²SCAN+rVV10": 1.091, "rev-vdW-DF2": 1.099, "PBEsol": 1.1}, "force_constant_eV_per_Å2": 30.9}, {"assignment": "antisymmetric deformation of CH₃ on In", "at": "C118 C122", "modes": 4, "harmonic_per_cm": {"r²SCAN+rVV10": 1443, "rev-vdW-DF2": 1401, "PBEsol": 1378}, "range_per_cm": [1437, 1446], "harmonic_with_D_per_cm": 1044, "normal_intensity_km_per_mol": {"r²SCAN+rVV10": 2.7, "rev-vdW-DF2": 3.1, "PBEsol": 3.6}, "in_plane_intensity_km_per_mol": {"PBEsol": 8.3}}, {"assignment": "umbrella of CH₃ on In", "at": "C118 C122", "modes": 2, "harmonic_per_cm": {"r²SCAN+rVV10": 1190, "rev-vdW-DF2": 1158, "PBEsol": 1141}, "range_per_cm": [1186, 1192], "harmonic_with_D_per_cm": 917, "normal_intensity_km_per_mol": {"r²SCAN+rVV10": 1.5, "rev-vdW-DF2": 0.9, "PBEsol": 1.3}, "in_plane_intensity_km_per_mol": {"PBEsol": 0.8}}, {"assignment": "bend of OH on In and Si", "at": "O105", "modes": 1, "harmonic_per_cm": {"r²SCAN+rVV10": 1083, "rev-vdW-DF2": 1076, "PBEsol": 1078}, "harmonic_with_D_per_cm": 815}, {"assignment": "bend of OH on Si", "at": "O106", "modes": 1, "harmonic_per_cm": {"r²SCAN+rVV10": 1059, "rev-vdW-DF2": 1067, "PBEsol": 1085}, "harmonic_with_D_per_cm": 797}, {"assignment": "Si–O stretch of O on In and Si", "at": "O98", "modes": 1, "harmonic_per_cm": {"r²SCAN+rVV10": 1016, "rev-vdW-DF2": 976, "PBEsol": 980}, "harmonic_with_D_per_cm": 1018, "bond_Å": {"r²SCAN+rVV10": 1.593, "rev-vdW-DF2": 1.607, "PBEsol": 1.607}, "force_constant_eV_per_Å2": 30.6}, {"assignment": "Si–O stretch of OH on Si", "at": "O106", "modes": 1, "harmonic_per_cm": {"r²SCAN+rVV10": 926, "rev-vdW-DF2": 894, "PBEsol": 906}, "harmonic_with_D_per_cm": 928, "bond_Å": {"r²SCAN+rVV10": 1.628, "rev-vdW-DF2": 1.642, "PBEsol": 1.638}, "force_constant_eV_per_Å2": 26.3}, {"assignment": "Si–O stretch of OH on In and Si", "at": "O105", "modes": 1, "harmonic_per_cm": {"r²SCAN+rVV10": 862, "rev-vdW-DF2": 832, "PBEsol": 844}, "harmonic_with_D_per_cm": 862, "bond_Å": {"r²SCAN+rVV10": 1.66, "rev-vdW-DF2": 1.672, "PBEsol": 1.667}, "force_constant_eV_per_Å2": 21.0}, {"assignment": "rock of CH₃ on In", "at": "C118 C122", "share_percent": 69, "mixed_with": "motion of the slab's own bonds (21%)", "coupling_percent": 15, "modes": 4, "harmonic_per_cm": {"r²SCAN+rVV10": 708, "rev-vdW-DF2": 707, "PBEsol": 693}, "range_per_cm": [670, 746], "by_field_per_cm": {"normal": 731, "in_plane": 704}, "harmonic_with_D_per_cm": 540}, {"assignment": "antisymmetric In–C stretch of CH₃ on In", "at": "C118 C122", "modes": 1, "harmonic_per_cm": {"r²SCAN+rVV10": 535, "rev-vdW-DF2": 519, "PBEsol": 535}, "harmonic_with_D_per_cm": 492, "normal_intensity_km_per_mol": {"r²SCAN+rVV10": 0.5, "rev-vdW-DF2": 0.0, "PBEsol": 0.0}, "bond_Å": {"r²SCAN+rVV10": 2.139, "rev-vdW-DF2": 2.149, "PBEsol": 2.128}, "force_constant_eV_per_Å2": 10.4}, {"assignment": "symmetric In–C stretch of CH₃ on In", "at": "C118 C122", "modes": 1, "harmonic_per_cm": {"r²SCAN+rVV10": 484, "rev-vdW-DF2": 464, "PBEsol": 483}, "harmonic_with_D_per_cm": 440, "in_plane_intensity_km_per_mol": {"PBEsol": 0.0}, "bond_Å": {"r²SCAN+rVV10": 2.139, "rev-vdW-DF2": 2.149, "PBEsol": 2.128}, "force_constant_eV_per_Å2": 10.4}], "strongest_left_out_for_their_coupling": ["bend of OH on In and Si", "In–O stretch of O on In and Si", "torsion of OH on Si"], "agreement": "rev-vdW-DF2's wavenumbers lie a mean 2.8% below r²SCAN+rVV10's, and it agrees on the order of 17 of 17 pairs of bands 20 to 200 cm⁻¹ apart. PBEsol's wavenumbers lie a mean 2.6% below r²SCAN+rVV10's, and it agrees on the order of 16 of 17 pairs of bands 20 to 200 cm⁻¹ apart."}, "difference_spectrum": {"about": "r²SCAN+rVV10's harmonic spectrum of the moving groups alone, after the step less before, for a field along the normal, with Gaussian lines 20 cm⁻¹ wide at half height. These are its largest peaks above 1130 cm⁻¹ that come from the bands given, each as the km/mol of one line of the same height. A band that only shifts makes a loss beside a gain, though one of the two can be too low or too weak to be listed. Gases aren't included. Nor are any groups that were held, whose intensities can change by as much or more, as an adsorbate screens or turns them.", "peaks": [{"per_cm": 3773, "loss": 8.9, "mostly": "O–H stretch of weakly hydrogen-bonded OH on Si"}, {"per_cm": 3697, "mostly": "O–H stretch of weakly hydrogen-bonded OH on Si"}, {"per_cm": 3516, "mostly": "O–H stretch of hydrogen-bonded OH on Si"}, {"per_cm": 3127, "gain": 7.9, "mostly": "antisymmetric C–H stretch of CH₃ on In"}, {"per_cm": 3032, "gain": 2.9, "mostly": "symmetric C–H stretch of CH₃ on In"}, {"per_cm": 1444, "gain": 2.5, "mostly": "antisymmetric deformation of CH₃ on In"}, {"per_cm": 1190, "gain": 1.4, "mostly": "umbrella of CH₃ on In"}], "held_groups": "By PBEsol's forces in fields of ±0.1 V/Å, and with each bond as a local mode, the held bonds' stretches' summed normal intensity goes from 35 to 27 km/mol for 5 O–H."}, "run_times": ["r²SCAN+rVV10 relaxation in VASP, after a rough warm-up in PBEsol, 2 runs (112 to 120 atoms): 509 to 623 s each on 32 vCPUs (AMD EPYC).", "r²SCAN+rVV10 force constants and dipole derivatives by finite differences in VASP, after a rough warm-up in PBEsol, 9 runs (112 to 120 atoms): 931 to 6,820 s each on 32 vCPUs (AMD EPYC, Intel Xeon).", "rev-vdW-DF2 relaxation in VASP, after a rough warm-up in PBEsol, 2 runs (112 to 120 atoms): 1,349 to 2,335 s each on 16 vCPUs (AMD EPYC, Intel Xeon).", "rev-vdW-DF2 force constants and dipole derivatives by finite differences in VASP, after a rough warm-up in PBEsol, 7 runs (112 to 120 atoms): 891 to 6,344 s each on 16 vCPUs (AMD EPYC).", "PBEsol relaxation in VASP, after a rough warm-up in PBEsol, 2 runs (112 to 120 atoms): 649 to 1,176 s each on 16 vCPUs (AMD EPYC).", "PBEsol force constants and dipole derivatives by finite differences in VASP, after a rough warm-up in PBEsol, 7 runs (112 to 120 atoms): 567 to 4,052 s each on 16 vCPUs (AMD EPYC).", "PBEsol Born charges by perturbation theory in VASP, after a rough warm-up in PBEsol, 2 runs (112 to 120 atoms): 2,656 to 5,795 s each on 16 vCPUs (AMD EPYC, Intel Xeon).", "PBEsol forces in two fields along the normal in VASP, after a rough warm-up in PBEsol, 2 runs (112 to 120 atoms): 276 to 386 s each on 16 vCPUs (AMD EPYC)."]}